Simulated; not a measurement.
{"material": "TaMoN on InGaP₂(001)", "family": "metallic compounds on III–V and II–VI semiconductors", "design": {"semiconductor": "InGaP2", "face": "(001)", "contact": "TaMoN"}, "name": "TaMoN on InGaP₂(001)", "semiconductor": "InGaP2", "semiconductor_face": "(001)", "contact": "TaMoN", "contact_structure": "relaxed from COD 1525430", "contact_space_group": "P4/nmm", "spin": "none, so any magnetic order is left out", "terminating_element": null, "segregated_element": null, "method": "Periodic cells of alternating semiconductor and contact, each with two interfaces and its own orientation of the contact, which takes the strain. The learned potential PET-MAD chose each cell's endings and arrangement. Our DFT code then relaxed all but the semiconductor's middle in r²SCAN (PAW, 480 eV). A barrier joins r²SCAN's Fermi level to the bulk's HSE06 band edges through the electrostatic potential in that middle, with spin–orbit coupling in the valence edge. It and the interface energy are means of the cell's two interfaces. The interface energy is against the bulk semiconductor and the strained contact, whose strain energy is the learned potential's, at the chemical potentials given, which are in the middle of any range that is left free, and against the pure element for any added atoms. That with no reservoir has each cell at the potentials that favour it least, of those that the two crystals allow with the difference between the two mixed elements held as given. A relaxation has settled once its forces are under 0.12 eV/Å and the next step promises under 0.03 eV, or once they are under 0.35 eV/Å and two steps have gained under 0.03 eV.", "check_against_measurements": {"summary": "This method failed its comparison with measurements on such contacts. Against 47 published barriers of cleanly laid contacts on III–V crystals, nearly all pure metals and two on an antimony-covered face, it was 0.30 eV off (root mean square), and 0.19 eV too low on average. The difference between two contacts on one crystal was 0.22 eV off, which is worse than the 0.17 eV of predicting none, though the difference between two semiconductors under one metal did beat that. These compounds, the ordered alloys and interface energies are unchecked. So these values are this method's, and aren't known to be a real contact's.", "properties": {}}, "notes": ["every interface is clean and at 0 K; the search lets the outer 3 to 4 Å of each crystal mix, which for a reactive metal can take up most or all of the contact, as that may be only 11 Å thick", "the search is short and can miss the lowest arrangement, and the barriers have no image lowering or band bending", "the k-mesh is shifted to leave out the zone's centre, so states at a band's very edge aren't sampled; a negative barrier means that the Fermi level lies in the band, and its size is rough", "VASP supplied the band edges' small steps from the k-mesh to the true extrema, and the spin–orbit shift", "the two mixed elements' chemical potentials differ as the energies of formation of InP and GaP do, or as nearly as the contact allows", "InGaP₂ is an ordered crystal, which stands for the alloy with equal parts"], "caution": "Some of these results are doubtful; see the notes after them.", "electron_barrier_eV": 0.69, "hole_barrier_eV": 1.04, "hse06_band_gap_eV": 1.73, "interface_energy_J_per_m2": 0.32, "interface_energy_with_no_reservoir_J_per_m2": 2.18, "values_are": "means over the cells", "cells_without_a_result": 0, "barrier_standard_error_eV": 0.15, "barrier_standard_error_is": "from these cells' scatter", "chemical_potentials_against_the_elements_eV": {"In": -0.35, "Ga": -0.64, "P": -0.35, "Ta": -0.89, "Mo": -0.89, "N": -0.89}, "cells": [{"contact_face": "(001)", "contact_strains_percent": [-3.1, -3.1], "area_angstrom2": 80.1, "formula": "Ga20In21Mo36N54P46Ta52", "electron_barrier_eV": 0.54, "hole_barrier_eV": 1.19, "interface_energy_J_per_m2": -0.12, "rough_electron_barriers_at_the_semiconductors_upper_and_lower_faces_from_the_field_in_its_middle_eV": [0.78, 0.3], "k_mesh": [4, 4, 1], "largest_force_eV_per_angstrom": 0.113, "relaxation_settled": true, "thickest_mixed_layer_angstrom": 0.0, "contact_atoms": 142, "contact_atoms_over_3.6_angstrom_from_the_semiconductors": 108, "structure_from_the_learned_potential": {"lattice_angstrom": [[4.002, 8.004, 0.0], [-8.004, 4.002, 0.0], [0.351, 2.892, 46.121]], "species": ["Ta", "Ta", "Ta", "Ta", "Ta", "Ta", "Ta", "Ta", "Ta", "N", "N", "N", "N", "N", "N", "N", "N", "N", "N", "N", "N", "N", "N", "N", "N", "N", "N", "Ta", "Ta", "Ta", "Ta", "Ta", "Ta", "Ta", "Ta", "P", "P", "P", "P", "P", "P", "In", "In", "In", "In", "In", "P", "P", "P", "P", "P", "Ga", "Ga", "Ga", "Ga", "Ga", "P", "P", "P", "P", "P", "In", "In", "In", "In", "In", "P", "P", "P", "P", "P", "Ga", "Ga", "Ga", "Ga", "Ga", "P", "P", "P", "P", "P", "In", "In", "In", "In", "In", "P", "P", "P", "P", "P", "Ga", "Ga", "Ga", "Ga", "Ga", "P", "P", "P", "P", "P", "In", "In", "In", "In", "In", "P", "P", "P", "P", "P", "Ga", "Ga", "Ga", "Ga", "In", "Ga", "P", "P", "P", "P", "P", "Ta", "Ta", "Ta", "Ta", "Ta", "Ta", "Ta", "Ta", "N", "N", "N", "N", "N", "N", "N", "N", "N", "N", "N", "N", "N", "N", "N", "N", "N", "N", "Ta", "Ta", "Ta", "Ta", "Ta", "Ta", "Ta", "Ta", "Ta", "Mo", "Mo", "Mo", "Mo", "Mo", "Mo", "Mo", "Mo", "Mo", "Mo", "Mo", "Mo", "Mo", "Mo", "Mo", "Mo", "Mo", "Mo", "Ta", "Ta", "Ta", "Ta", "Ta", "Ta", "Ta", "Ta", "Ta", "N", "N", "N", "N", "N", "N", "N", "N", "N", "N", "N", "N", "N", "N", "N", "N", "N", "N", "Ta", "Ta", "Ta", "Ta", "Ta", "Ta", "Ta", "Ta", "Ta", "Mo", "Mo", "Mo", "Mo", "Mo", "Mo", "Mo", "Mo", "Mo", "Mo", "Mo", "Mo", "Mo", "Mo", "Mo", "Mo", "Mo", "Mo"], "cartesian_positions_angstrom": [[3.296, 8.34, -16.407], [-2.061, 4.381, -16.408], [-3.406, 1.709, -16.371], [-0.727, 6.975, -16.38], [0.59, 3.02, -16.354], [-4.725, 5.679, -16.337], [-3.422, 8.367, -16.334], [-2.088, 11.037, -16.311], [1.941, 5.704, -16.32], [-0.053, 5.008, -16.178], [-4.068, 10.356, -16.154], [-2.743, 6.368, -16.099], [1.262, 7.707, -16.072], [-5.416, 7.684, -16.062], [-6.714, 5.034, -16.074], [-1.414, 2.363, -16.07], [-4.065, 3.696, -16.068], [-1.396, 9.005, -16.04], [-0.705, 0.397, -14.318], [-2.023, 4.422, -14.249], [-0.711, 6.939, -14.189], [-6.014, 3.015, -14.08], [1.876, 5.676, -14.071], [-3.392, 8.283, -14.074], [0.587, 3.002, -14.065], [0.569, 9.718, -13.984], [-4.717, 5.695, -13.977], [-1.469, 9.059, -13.941], [-5.378, 7.764, -13.834], [-1.413, 2.39, -13.792], [1.427, 7.643, -13.742], [-6.854, 4.84, -13.541], [-2.648, 6.331, -13.531], [-4.016, 3.757, -13.48], [-0.075, 5.032, -13.3], [-0.997, 0.688, -11.919], [-2.082, 4.224, -11.697], [0.372, 7.026, -11.588], [-1.724, 7.831, -11.52], [1.876, 4.034, -11.488], [-5.608, 4.05, -11.48], [-2.005, 10.007, -10.024], [-5.998, 6.034, -9.938], [-1.926, 2.052, -9.966], [1.925, 5.946, -9.822], [-2.037, 5.892, -9.705], [0.016, 9.984, -8.448], [-3.984, 10.054, -8.42], [0.027, 2.048, -8.342], [-4.076, 6.044, -8.29], [-0.014, 5.94, -8.201], [-4.019, 3.979, -7.052], [-3.99, 8.058, -7.024], [0.01, 0.038, -7.056], [0.0, 3.962, -6.934], [0.017, 8.021, -7.03], [-6.006, 3.992, -5.738], [2.029, 4.007, -5.703], [2.019, 8.006, -5.738], [-2.037, 3.985, -5.714], [-1.988, 8.024, -5.733], [-2.001, 10.005, -4.164], [-6.003, 6.003, -4.164], [2.001, 6.003, -4.164], [-2.001, 2.001, -4.164], [-2.001, 6.003, -4.164], [0.0, 10.005, -2.616], [-4.002, 6.003, -2.616], [-4.002, 10.005, -2.616], [0.0, 2.001, -2.616], [0.0, 6.003, -2.616], [-4.002, 4.002, -1.308], [-4.002, 8.004, -1.308], [0.0, 0.0, -1.308], [0.0, 4.002, -1.308], [0.0, 8.004, -1.308], [-6.003, 4.002, 0.0], [2.001, 4.002, 0.0], [2.001, 8.004, 0.0], [-2.001, 4.002, 0.0], [-2.001, 8.004, 0.0], [-2.001, 10.005, 1.549], [-6.003, 6.003, 1.549], [2.001, 6.003, 1.549], [-2.001, 2.001, 1.549], [-2.001, 6.003, 1.549], [0.0, 10.005, 3.098], [-4.002, 6.003, 3.098], [-4.002, 10.005, 3.098], [0.0, 2.001, 3.098], [0.0, 6.003, 3.098], [-4.002, 4.002, 4.406], [-4.002, 8.004, 4.406], [0.0, 0.0, 4.406], [0.0, 4.002, 4.406], [0.0, 8.004, 4.406], [-6.0, 4.02, 5.683], [1.988, 3.977, 5.727], [1.999, 7.988, 5.753], [-1.986, 4.043, 5.711], [-2.002, 7.965, 5.705], [-1.99, 10.007, 7.17], [-2.004, 2.055, 7.236], [-5.987, 5.978, 7.282], [1.975, 5.949, 7.304], [-1.996, 6.004, 7.327], [-3.948, 9.863, 8.736], [-4.022, 2.163, 8.743], [-0.025, 1.735, 8.776], [-4.022, 5.938, 8.872], [-0.006, 6.164, 8.871], [0.147, 8.256, 10.0], [-3.75, 7.951, 10.059], [-4.114, 11.732, 10.094], [-4.174, 3.972, 10.232], [0.344, 2.694, 11.045], [-0.587, 5.72, 11.16], [-1.774, 7.896, 11.34], [1.946, 7.843, 11.467], [-6.226, 4.06, 11.505], [-2.253, 4.092, 11.582], [-5.427, 8.12, 11.644], [1.027, 5.861, 13.289], [-5.805, 5.982, 13.352], [-0.446, 3.27, 13.705], [-1.596, 7.344, 13.713], [2.192, 8.578, 13.844], [-2.872, 11.262, 13.85], [-3.095, 4.549, 13.852], [-4.447, 8.545, 13.871], [-3.731, 6.559, 14.005], [0.322, 7.807, 14.053], [2.979, 6.562, 14.068], [-5.048, 4.04, 14.101], [-0.987, 5.309, 14.104], [-2.469, 9.251, 14.101], [0.302, 1.253, 14.11], [-2.355, 2.541, 14.187], [1.525, 3.902, 14.202], [-1.736, 7.252, 16.046], [-0.403, 3.248, 16.078], [-3.051, 11.263, 16.067], [-3.02, 4.582, 16.074], [2.298, 8.559, 16.08], [-4.398, 8.558, 16.093], [-5.719, 5.918, 16.143], [0.966, 5.917, 16.166], [-0.392, 9.909, 16.152], [0.271, 7.914, 16.332], [-2.366, 9.261, 16.336], [-2.409, 2.553, 16.34], [-5.035, 3.912, 16.354], [-1.012, 5.27, 16.364], [-3.735, 6.562, 16.372], [2.942, 6.562, 16.375], [0.302, 1.263, 16.377], [1.589, 3.909, 16.404], [-4.382, 8.579, 18.294], [-1.716, 7.251, 18.28], [0.949, 5.92, 18.331], [-5.718, 5.908, 18.323], [-3.046, 4.576, 18.285], [-0.39, 3.244, 18.302], [-3.046, 11.248, 18.28], [-0.384, 9.91, 18.333], [2.282, 8.58, 18.285], [-2.385, 9.245, 19.858], [0.283, 7.914, 19.87], [2.957, 6.581, 19.859], [-3.712, 6.578, 19.859], [-1.056, 5.246, 19.861], [1.618, 3.91, 19.864], [-5.051, 3.909, 19.865], [-2.384, 2.576, 19.859], [0.28, 1.238, 19.859], [-4.381, 8.582, 21.726], [-1.716, 7.248, 21.729], [0.953, 5.914, 21.726], [-5.716, 5.914, 21.724], [-3.047, 4.581, 21.729], [-0.381, 3.246, 21.724], [-3.049, 11.25, 21.726], [-0.38, 9.916, 21.73], [2.289, 8.583, 21.728], [-2.381, 9.249, 22.083], [0.286, 7.914, 22.086], [2.954, 6.58, 22.082], [-3.717, 6.58, 22.084], [-1.046, 5.246, 22.085], [1.621, 3.912, 22.084], [-5.049, 3.913, 22.085], [-2.382, 2.579, 22.084], [0.288, 1.245, 22.082], [-4.383, 8.581, 24.04], [-1.716, 7.248, 24.04], [0.951, 5.914, 24.038], [-5.718, 5.914, 24.04], [-3.049, 4.581, 24.043], [-0.382, 3.245, 24.038], [-3.05, 11.25, 24.039], [-0.382, 9.915, 24.04], [2.286, 8.582, 24.036], [-2.383, 9.25, 24.396], [0.285, 7.916, 24.395], [2.954, 6.58, 24.389], [-3.717, 6.581, 24.397], [-1.049, 5.246, 24.397], [1.619, 3.913, 24.393], [-5.05, 3.913, 24.394], [-2.383, 2.581, 24.395], [0.286, 1.246, 24.39], [-4.386, 8.583, 26.266], [-1.722, 7.245, 26.267], [0.958, 5.91, 26.262], [-5.714, 5.911, 26.265], [-3.056, 4.579, 26.273], [-0.383, 3.247, 26.27], [-3.049, 11.249, 26.266], [-0.383, 9.924, 26.268], [2.289, 8.58, 26.254], [-2.391, 9.253, 27.815], [0.296, 7.913, 27.785], [2.952, 6.579, 27.844], [-3.728, 6.582, 27.834], [-1.05, 5.247, 27.824], [1.628, 3.912, 27.827], [-5.057, 3.913, 27.864], [-2.385, 2.576, 27.832], [0.286, 1.238, 27.784]]}, "structure_relaxed_in_r2scan": {"lattice_angstrom": [[4.002, 8.004, 0.0], [-8.004, 4.002, 0.0], [0.317, 2.884, 46.082]], "species": ["Ta", "Ta", "Ta", "Ta", "Ta", "Ta", "Ta", "Ta", "Ta", "N", "N", "N", "N", "N", "N", "N", "N", "N", "N", "N", "N", "N", "N", "N", "N", "N", "N", "Ta", "Ta", "Ta", "Ta", "Ta", "Ta", "Ta", "Ta", "P", "P", "P", "P", "P", "P", "In", "In", "In", "In", "In", "P", "P", "P", "P", "P", "Ga", "Ga", "Ga", "Ga", "Ga", "P", "P", "P", "P", "P", "In", "In", "In", "In", "In", "P", "P", "P", "P", "P", "Ga", "Ga", "Ga", "Ga", "Ga", "P", "P", "P", "P", "P", "In", "In", "In", "In", "In", "P", "P", "P", "P", "P", "Ga", "Ga", "Ga", "Ga", "Ga", "P", "P", "P", "P", "P", "In", "In", "In", "In", "In", "P", "P", "P", "P", "P", "Ga", "Ga", "Ga", "Ga", "In", "Ga", "P", "P", "P", "P", "P", "Ta", "Ta", "Ta", "Ta", "Ta", "Ta", "Ta", "Ta", "N", "N", "N", "N", "N", "N", "N", "N", "N", "N", "N", "N", "N", "N", "N", "N", "N", "N", "Ta", "Ta", "Ta", "Ta", "Ta", "Ta", "Ta", "Ta", "Ta", "Mo", "Mo", "Mo", "Mo", "Mo", "Mo", "Mo", "Mo", "Mo", "Mo", "Mo", "Mo", "Mo", "Mo", "Mo", "Mo", "Mo", "Mo", "Ta", "Ta", "Ta", "Ta", "Ta", "Ta", "Ta", "Ta", "Ta", "N", "N", "N", "N", "N", "N", "N", "N", "N", "N", "N", "N", "N", "N", "N", "N", "N", "N", "Ta", "Ta", "Ta", "Ta", "Ta", "Ta", "Ta", "Ta", "Ta", "Mo", "Mo", "Mo", "Mo", "Mo", "Mo", "Mo", "Mo", "Mo", "Mo", "Mo", "Mo", "Mo", "Mo", "Mo", "Mo", "Mo", "Mo"], "cartesian_positions_angstrom": [[3.331, 8.319, -16.398], [-2.035, 4.386, -16.375], [-3.344, 1.742, -16.334], [-0.714, 6.939, -16.362], [0.58, 3.037, -16.351], [-4.674, 5.655, -16.32], [-3.406, 8.399, -16.267], [-2.091, 11.05, -16.293], [1.989, 5.73, -16.291], [-0.01, 5.01, -16.076], [-4.042, 10.366, -16.109], [-2.726, 6.381, -15.98], [1.266, 7.721, -16.035], [-5.398, 7.664, -16.058], [-6.691, 5.068, -16.033], [-1.372, 2.354, -16.035], [-4.052, 3.683, -15.974], [-1.341, 9.015, -16.06], [-0.683, 0.423, -14.308], [-1.983, 4.399, -14.232], [-0.686, 6.948, -14.17], [-6.016, 3.006, -14.064], [1.907, 5.692, -14.046], [-3.365, 8.264, -14.049], [0.599, 3.009, -14.048], [0.615, 9.708, -14.024], [-4.725, 5.699, -13.958], [-1.461, 9.067, -14.003], [-5.358, 7.768, -13.9], [-1.37, 2.408, -13.775], [1.484, 7.644, -13.773], [-6.806, 4.81, -13.563], [-2.6, 6.3, -13.614], [-3.991, 3.739, -13.502], [-0.048, 5.033, -13.315], [-1.0, 0.709, -11.91], [-2.063, 4.171, -11.738], [0.366, 7.042, -11.608], [-1.693, 7.815, -11.514], [1.878, 4.064, -11.506], [-5.587, 4.043, -11.475], [-1.993, 9.994, -10.031], [-6.012, 6.051, -9.976], [-1.933, 2.086, -9.951], [1.892, 5.953, -9.827], [-2.07, 5.86, -9.741], [0.006, 9.976, -8.43], [-3.997, 10.054, -8.433], [0.03, 2.038, -8.334], [-4.091, 6.035, -8.294], [-0.046, 5.931, -8.211], [-4.033, 3.974, -7.053], [-3.998, 8.055, -7.04], [0.002, 0.027, -7.06], [-0.001, 3.956, -6.939], [-0.002, 8.01, -7.031], [-6.017, 3.993, -5.731], [2.025, 4.01, -5.701], [2.007, 8.003, -5.737], [-2.04, 3.987, -5.712], [-2.004, 8.021, -5.729], [-2.001, 10.005, -4.164], [-6.003, 6.003, -4.164], [2.001, 6.003, -4.164], [-2.001, 2.001, -4.164], [-2.001, 6.003, -4.164], [0.0, 10.005, -2.616], [-4.002, 6.003, -2.616], [-4.002, 10.005, -2.616], [0.0, 2.001, -2.616], [0.0, 6.003, -2.616], [-4.002, 4.002, -1.308], [-4.002, 8.004, -1.308], [0.0, 0.0, -1.308], [0.0, 4.002, -1.308], [0.0, 8.004, -1.308], [-6.003, 4.002, 0.0], [2.001, 4.002, 0.0], [2.001, 8.004, 0.0], [-2.001, 4.002, 0.0], [-2.001, 8.004, 0.0], [-2.001, 10.005, 1.549], [-6.003, 6.003, 1.549], [2.001, 6.003, 1.549], [-2.001, 2.001, 1.549], [-2.001, 6.003, 1.549], [0.0, 10.005, 3.098], [-4.002, 6.003, 3.098], [-4.002, 10.005, 3.098], [0.0, 2.001, 3.098], [0.0, 6.003, 3.098], [-4.002, 4.002, 4.406], [-4.002, 8.004, 4.406], [0.0, 0.0, 4.406], [0.0, 4.002, 4.406], [0.0, 8.004, 4.406], [-5.998, 4.022, 5.684], [1.989, 3.972, 5.722], [1.996, 7.998, 5.744], [-1.988, 4.048, 5.708], [-2.005, 7.973, 5.702], [-1.977, 10.008, 7.184], [-2.004, 2.062, 7.252], [-5.991, 5.976, 7.304], [1.982, 5.954, 7.295], [-1.984, 6.011, 7.338], [-3.948, 9.878, 8.726], [-4.018, 2.202, 8.757], [-0.028, 1.753, 8.8], [-4.012, 5.963, 8.877], [0.012, 6.171, 8.863], [0.149, 8.274, 9.998], [-3.738, 7.979, 10.073], [-4.117, 11.743, 10.11], [-4.199, 4.02, 10.268], [0.348, 2.756, 11.064], [-0.68, 5.784, 11.162], [-1.769, 7.937, 11.322], [1.925, 7.766, 11.475], [-6.245, 4.051, 11.52], [-2.224, 4.075, 11.571], [-5.396, 8.113, 11.662], [0.993, 5.866, 13.285], [-5.779, 5.971, 13.386], [-0.449, 3.272, 13.696], [-1.581, 7.334, 13.745], [2.209, 8.621, 13.831], [-2.87, 11.272, 13.877], [-3.092, 4.533, 13.845], [-4.479, 8.545, 13.906], [-3.748, 6.569, 14.042], [0.324, 7.803, 14.036], [2.962, 6.554, 14.074], [-5.044, 4.034, 14.09], [-0.984, 5.296, 14.078], [-2.488, 9.238, 14.07], [0.291, 1.246, 14.073], [-2.364, 2.546, 14.174], [1.522, 3.904, 14.18], [-1.739, 7.222, 16.023], [-0.423, 3.236, 16.051], [-3.092, 11.261, 16.078], [-3.023, 4.605, 16.071], [2.317, 8.566, 16.07], [-4.368, 8.581, 16.106], [-5.716, 5.903, 16.053], [0.95, 5.933, 16.09], [-0.378, 9.909, 16.103], [0.269, 7.936, 16.305], [-2.329, 9.271, 16.287], [-2.441, 2.56, 16.344], [-5.039, 3.879, 16.31], [-0.984, 5.242, 16.357], [-3.766, 6.577, 16.345], [2.909, 6.535, 16.359], [0.32, 1.291, 16.358], [1.591, 3.913, 16.362], [-4.366, 8.582, 18.278], [-1.73, 7.245, 18.241], [0.946, 5.928, 18.3], [-5.716, 5.903, 18.283], [-3.043, 4.597, 18.267], [-0.402, 3.236, 18.286], [-3.063, 11.251, 18.256], [-0.387, 9.91, 18.314], [2.298, 8.574, 18.262], [-2.381, 9.249, 19.84], [0.28, 7.915, 19.836], [2.952, 6.578, 19.836], [-3.72, 6.582, 19.836], [-1.051, 5.25, 19.834], [1.616, 3.913, 19.83], [-5.055, 3.912, 19.832], [-2.39, 2.58, 19.832], [0.286, 1.245, 19.839], [-4.366, 8.578, 21.715], [-1.736, 7.231, 21.739], [0.943, 5.927, 21.699], [-5.719, 5.906, 21.71], [-3.038, 4.603, 21.719], [-0.399, 3.23, 21.714], [-3.078, 11.258, 21.724], [-0.381, 9.906, 21.694], [2.306, 8.58, 21.733], [-2.372, 9.259, 22.067], [0.28, 7.919, 22.063], [2.938, 6.561, 22.07], [-3.739, 6.582, 22.076], [-1.032, 5.237, 22.07], [1.614, 3.917, 22.053], [-5.05, 3.9, 22.055], [-2.403, 2.58, 22.064], [0.296, 1.255, 22.075], [-4.368, 8.572, 24.012], [-1.726, 7.244, 24.03], [0.938, 5.923, 23.999], [-5.727, 5.912, 24.016], [-3.042, 4.596, 24.002], [-0.388, 3.229, 24.015], [-3.065, 11.257, 24.009], [-0.386, 9.898, 24.006], [2.296, 8.586, 24.015], [-2.379, 9.266, 24.373], [0.288, 7.914, 24.373], [2.936, 6.557, 24.364], [-3.737, 6.572, 24.386], [-1.036, 5.233, 24.378], [1.617, 3.93, 24.35], [-5.041, 3.898, 24.345], [-2.41, 2.588, 24.365], [0.293, 1.246, 24.39], [-4.382, 8.58, 26.242], [-1.729, 7.242, 26.259], [0.953, 5.913, 26.232], [-5.716, 5.908, 26.247], [-3.06, 4.582, 26.228], [-0.39, 3.243, 26.249], [-3.055, 11.245, 26.232], [-0.389, 9.916, 26.246], [2.287, 8.578, 26.235], [-2.402, 9.27, 27.827], [0.307, 7.906, 27.793], [2.948, 6.571, 27.871], [-3.74, 6.562, 27.846], [-1.056, 5.234, 27.818], [1.636, 3.931, 27.823], [-5.046, 3.906, 27.88], [-2.41, 2.59, 27.832], [0.286, 1.221, 27.771]]}}, {"contact_face": "(001)", "contact_strains_percent": [2.8, 2.8], "area_angstrom2": 80.1, "formula": "Ga20In20Mo32N48P45Ta46", "electron_barrier_eV": 0.83, "hole_barrier_eV": 0.9, "interface_energy_J_per_m2": 0.76, "k_mesh": [4, 4, 1], "largest_force_eV_per_angstrom": 0.149, "relaxation_settled": true, "thickest_mixed_layer_angstrom": 0.2, "contact_atoms": 126, "contact_atoms_over_3.6_angstrom_from_the_semiconductors": 96, "structure_from_the_learned_potential": {"lattice_angstrom": [[4.002, 8.004, 0.0], [-8.004, 4.002, 0.0], [2.074, -5.81, 44.753]], "species": ["Ta", "Ta", "Ta", "Ta", "Ta", "Ta", "Ta", "Ta", "N", "N", "N", "N", "N", "N", "N", "N", "N", "N", "N", "N", "N", "N", "N", "Ta", "N", "Ta", "Ta", "Ta", "Ta", "Ta", "Ta", "P", "P", "P", "P", "P", "In", "In", "In", "In", "In", "P", "P", "P", "P", "P", "Ga", "Ga", "Ga", "Ga", "Ga", "P", "P", "P", "P", "P", "In", "In", "In", "In", "In", "P", "P", "P", "P", "P", "Ga", "Ga", "Ga", "Ga", "Ga", "P", "P", "P", "P", "P", "In", "In", "In", "In", "In", "P", "P", "P", "P", "P", "Ga", "Ga", "Ga", "Ga", "Ga", "P", "P", "P", "P", "P", "In", "In", "In", "In", "In", "P", "P", "P", "P", "P", "Ga", "Ga", "Ga", "Ga", "Ga", "P", "P", "P", "P", "N", "P", "Ta", "Ta", "Ta", "Ta", "Ta", "Ta", "N", "Ta", "N", "N", "N", "N", "N", "N", "N", "N", "N", "N", "N", "N", "N", "N", "Ta", "Ta", "Ta", "Ta", "Ta", "Ta", "Ta", "Ta", "Mo", "Mo", "Mo", "Mo", "Mo", "Mo", "Mo", "Mo", "Mo", "Mo", "Mo", "Mo", "Mo", "Mo", "Mo", "Mo", "Ta", "Ta", "Ta", "Ta", "Ta", "Ta", "Ta", "Ta", "N", "N", "N", "N", "N", "N", "N", "N", "N", "N", "N", "N", "N", "N", "N", "N", "Ta", "Ta", "Ta", "Ta", "Ta", "Ta", "Ta", "Ta", "Mo", "Mo", "Mo", "Mo", "Mo", "Mo", "Mo", "Mo", "Mo", "Mo", "Mo", "Mo", "Mo", "Mo", "Mo", "Mo"], "cartesian_positions_angstrom": [[-4.052, 5.166, -16.001], [-2.096, 9.128, -16.021], [1.965, 7.0, -16.003], [-1.006, 6.071, -15.958], [-0.102, 2.97, -15.937], [-5.005, 8.139, -15.964], [-7.107, 4.044, -15.96], [-3.148, 2.018, -15.944], [-4.047, 10.092, -15.797], [-2.084, 4.056, -15.711], [-5.082, 3.184, -15.687], [-2.977, 7.128, -15.679], [0.926, 4.946, -15.647], [-1.162, 0.988, -15.64], [-0.082, 8.038, -15.634], [-6.064, 6.101, -15.554], [1.871, 6.99, -13.867], [-1.988, 9.13, -13.848], [-3.952, 5.216, -13.804], [-4.974, 8.105, -13.787], [-3.26, 2.132, -13.764], [-0.31, 2.862, -13.733], [-7.029, 4.171, -13.708], [-5.175, 2.874, -13.679], [-0.964, 5.983, -13.669], [-2.056, 4.223, -13.667], [1.219, 5.15, -13.626], [-0.825, 0.908, -13.601], [-3.127, 7.232, -13.609], [-5.849, 6.109, -13.421], [-0.072, 7.995, -13.351], [1.823, 8.191, -11.494], [-1.848, 7.879, -11.427], [1.116, 3.894, -11.392], [-4.972, 4.015, -11.309], [-2.716, 4.052, -11.189], [2.007, 5.992, -10.094], [-1.904, 9.949, -9.912], [-5.919, 6.083, -9.877], [-2.076, 2.014, -9.796], [-1.955, 6.015, -9.76], [-4.005, 10.027, -8.477], [0.015, 1.972, -8.382], [0.101, 5.994, -8.341], [-3.986, 6.068, -8.264], [-0.027, 9.982, -8.22], [-4.023, 4.019, -6.986], [-4.003, 8.079, -7.027], [-0.006, -0.018, -7.07], [0.035, 3.992, -7.048], [0.008, 7.968, -6.98], [-6.033, 4.0, -5.719], [2.011, 4.011, -5.718], [2.025, 7.994, -5.718], [-1.981, 4.003, -5.737], [-2.009, 8.005, -5.712], [-2.001, 10.005, -4.164], [-6.003, 6.003, -4.164], [2.001, 6.003, -4.164], [-2.001, 2.001, -4.164], [-2.001, 6.003, -4.164], [0.0, 10.005, -2.616], [-4.002, 6.003, -2.616], [-4.002, 10.005, -2.616], [0.0, 2.001, -2.616], [0.0, 6.003, -2.616], [-4.002, 4.002, -1.308], [-4.002, 8.004, -1.308], [0.0, 0.0, -1.308], [0.0, 4.002, -1.308], [0.0, 8.004, -1.308], [-6.003, 4.002, 0.0], [2.001, 4.002, 0.0], [2.001, 8.004, 0.0], [-2.001, 4.002, 0.0], [-2.001, 8.004, 0.0], [-2.001, 10.005, 1.549], [-6.003, 6.003, 1.549], [2.001, 6.003, 1.549], [-2.001, 2.001, 1.549], [-2.001, 6.003, 1.549], [0.0, 10.005, 3.098], [-4.002, 6.003, 3.098], [-4.002, 10.005, 3.098], [0.0, 2.001, 3.098], [0.0, 6.003, 3.098], [-4.002, 4.002, 4.406], [-4.002, 8.004, 4.406], [0.0, 0.0, 4.406], [0.0, 4.002, 4.406], [0.0, 8.004, 4.406], [-6.006, 4.035, 5.705], [2.008, 3.947, 5.712], [2.007, 8.024, 5.722], [-1.997, 3.999, 5.69], [-2.015, 7.982, 5.728], [2.004, 5.973, 7.2], [-2.013, 10.03, 7.218], [-2.046, 5.958, 7.276], [-1.953, 2.041, 7.28], [-5.984, 5.986, 7.345], [0.003, 6.007, 8.734], [-4.01, 2.041, 8.742], [-4.02, 9.991, 8.749], [0.01, 2.047, 8.912], [-3.986, 5.847, 8.944], [0.033, 8.032, 9.946], [-3.84, 7.949, 10.026], [3.845, 7.974, 10.11], [0.116, 4.113, 10.156], [-4.226, 3.821, 10.312], [-5.774, 8.348, 11.246], [-1.836, 8.008, 11.301], [1.842, 8.223, 11.388], [-6.299, 3.558, 11.465], [-2.916, 3.477, 11.721], [-1.504, 4.38, 11.962], [-2.854, 2.139, 13.201], [-2.132, 9.54, 13.28], [-1.301, 6.583, 13.421], [-5.058, 8.176, 13.537], [1.991, 6.965, 13.562], [-7.018, 4.616, 13.619], [-4.048, 10.236, 13.681], [0.046, 3.411, 13.716], [-3.074, 7.403, 13.735], [-0.864, 1.332, 13.734], [0.028, 8.182, 13.736], [-6.066, 6.317, 13.77], [0.944, 5.298, 13.775], [-4.804, 2.881, 13.774], [-2.905, 2.213, 15.601], [-1.074, 6.277, 15.603], [-2.023, 9.226, 15.624], [2.05, 7.286, 15.622], [-6.925, 4.203, 15.618], [-3.967, 5.207, 15.685], [-5.053, 8.268, 15.692], [-0.003, 3.308, 15.721], [-4.863, 3.194, 15.836], [-0.017, 8.258, 15.899], [-3.042, 7.222, 15.915], [-2.062, 4.288, 15.938], [-5.862, 6.19, 15.959], [-3.966, 10.225, 15.951], [-0.993, 1.294, 15.964], [0.943, 5.316, 15.994], [-1.989, 9.255, 17.78], [-1.01, 6.275, 17.775], [2.007, 7.265, 17.766], [-5.0, 8.258, 17.804], [-3.992, 5.24, 17.838], [-2.995, 2.239, 17.784], [0.007, 3.253, 17.798], [-6.974, 4.238, 17.757], [0.005, 8.258, 19.26], [1.003, 5.26, 19.267], [-3.988, 10.256, 19.26], [-2.991, 7.255, 19.271], [-1.989, 4.248, 19.257], [-0.987, 1.243, 19.258], [-5.994, 6.243, 19.272], [-4.993, 3.241, 19.258], [-1.989, 9.257, 21.08], [-0.985, 6.26, 21.075], [2.017, 7.259, 21.072], [-4.993, 8.262, 21.082], [-3.989, 5.255, 21.08], [-2.983, 2.251, 21.074], [0.018, 3.256, 21.079], [-6.991, 4.254, 21.077], [0.014, 8.259, 21.416], [1.015, 5.26, 21.418], [-3.989, 10.257, 21.415], [-2.993, 7.259, 21.42], [-1.986, 4.256, 21.412], [-0.982, 1.255, 21.413], [-5.988, 6.258, 21.422], [-4.988, 3.251, 21.412], [-1.992, 9.259, 23.318], [-0.99, 6.258, 23.305], [2.018, 7.262, 23.31], [-4.992, 8.262, 23.314], [-3.988, 5.252, 23.302], [-2.984, 2.258, 23.303], [0.013, 3.26, 23.301], [-6.99, 4.253, 23.309], [0.015, 8.261, 23.644], [1.016, 5.266, 23.639], [-3.99, 10.262, 23.643], [-2.992, 7.261, 23.642], [-1.987, 4.258, 23.627], [-0.984, 1.254, 23.638], [-5.99, 6.257, 23.64], [-4.991, 3.251, 23.639], [-1.993, 9.252, 25.475], [-0.99, 6.273, 25.453], [2.006, 7.262, 25.465], [-4.994, 8.255, 25.467], [-4.005, 5.254, 25.45], [-2.998, 2.244, 25.452], [0.019, 3.256, 25.445], [-6.992, 4.249, 25.462], [0.006, 8.263, 26.972], [1.009, 5.27, 26.936], [-3.996, 10.248, 26.955], [-3.003, 7.248, 26.953], [-1.991, 4.261, 26.838], [-0.978, 1.264, 26.93], [-5.994, 6.251, 26.934], [-4.995, 3.232, 26.953]]}, "structure_relaxed_in_r2scan": {"lattice_angstrom": [[4.002, 8.004, 0.0], [-8.004, 4.002, 0.0], [2.056, -5.919, 44.75]], "species": ["Ta", "Ta", "Ta", "Ta", "Ta", "Ta", "Ta", "Ta", "N", "N", "N", "N", "N", "N", "N", "N", "N", "N", "N", "N", "N", "N", "N", "Ta", "N", "Ta", "Ta", "Ta", "Ta", "Ta", "Ta", "P", "P", "P", "P", "P", "In", "In", "In", "In", "In", "P", "P", "P", "P", "P", "Ga", "Ga", "Ga", "Ga", "Ga", "P", "P", "P", "P", "P", "In", "In", "In", "In", "In", "P", "P", "P", "P", "P", "Ga", "Ga", "Ga", "Ga", "Ga", "P", "P", "P", "P", "P", "In", "In", "In", "In", "In", "P", "P", "P", "P", "P", "Ga", "Ga", "Ga", "Ga", "Ga", "P", "P", "P", "P", "P", "In", "In", "In", "In", "In", "P", "P", "P", "P", "P", "Ga", "Ga", "Ga", "Ga", "Ga", "P", "P", "P", "P", "N", "P", "Ta", "Ta", "Ta", "Ta", "Ta", "Ta", "N", "Ta", "N", "N", "N", "N", "N", "N", "N", "N", "N", "N", "N", "N", "N", "N", "Ta", "Ta", "Ta", "Ta", "Ta", "Ta", "Ta", "Ta", "Mo", "Mo", "Mo", "Mo", "Mo", "Mo", "Mo", "Mo", "Mo", "Mo", "Mo", "Mo", "Mo", "Mo", "Mo", "Mo", "Ta", "Ta", "Ta", "Ta", "Ta", "Ta", "Ta", "Ta", "N", "N", "N", "N", "N", "N", "N", "N", "N", "N", "N", "N", "N", "N", "N", "N", "Ta", "Ta", "Ta", "Ta", "Ta", "Ta", "Ta", "Ta", "Mo", "Mo", "Mo", "Mo", "Mo", "Mo", "Mo", "Mo", "Mo", "Mo", "Mo", "Mo", "Mo", "Mo", "Mo", "Mo"], "cartesian_positions_angstrom": [[-3.957, 5.116, -15.959], [-2.105, 9.103, -16.023], [1.991, 7.014, -16.015], [-1.025, 6.041, -15.968], [-0.16, 3.064, -15.976], [-4.959, 8.188, -15.98], [-7.138, 3.936, -15.928], [-3.062, 2.013, -15.949], [-4.055, 10.065, -15.799], [-2.08, 4.051, -15.742], [-5.05, 3.113, -15.752], [-3.005, 7.105, -15.735], [0.965, 5.016, -15.733], [-1.066, 1.024, -15.742], [-0.052, 8.037, -15.668], [-6.062, 6.078, -15.728], [1.872, 6.988, -13.88], [-1.962, 9.109, -13.89], [-3.952, 5.274, -13.821], [-4.958, 8.09, -13.806], [-3.134, 2.045, -13.788], [-0.179, 2.946, -13.788], [-7.08, 4.113, -13.732], [-5.245, 2.958, -13.722], [-0.961, 5.948, -13.752], [-1.928, 4.103, -13.666], [1.134, 5.066, -13.633], [-1.042, 0.775, -13.647], [-3.156, 7.297, -13.651], [-6.056, 6.13, -13.77], [-0.02, 8.066, -13.362], [1.816, 8.2, -11.43], [-1.857, 7.834, -11.465], [1.069, 4.084, -11.33], [-4.963, 3.887, -11.314], [-2.738, 4.005, -11.203], [1.998, 6.066, -10.017], [-1.876, 9.873, -9.909], [-5.951, 6.062, -10.037], [-2.068, 2.017, -9.741], [-1.963, 5.992, -9.773], [-3.98, 10.027, -8.456], [0.062, 1.978, -8.398], [0.072, 6.004, -8.295], [-4.042, 6.066, -8.33], [-0.03, 9.959, -8.184], [-4.039, 4.032, -7.008], [-4.014, 8.058, -7.052], [0.006, -0.007, -7.075], [0.04, 3.98, -7.044], [-0.002, 7.959, -6.938], [-6.03, 4.005, -5.711], [2.015, 4.009, -5.713], [2.034, 7.991, -5.708], [-1.994, 4.004, -5.743], [-2.032, 8.003, -5.702], [-2.001, 10.005, -4.164], [-6.003, 6.003, -4.164], [2.001, 6.003, -4.164], [-2.001, 2.001, -4.164], [-2.001, 6.003, -4.164], [0.0, 10.005, -2.616], [-4.002, 6.003, -2.616], [-4.002, 10.005, -2.616], [0.0, 2.001, -2.616], [0.0, 6.003, -2.616], [-4.002, 4.002, -1.308], [-4.002, 8.004, -1.308], [0.0, 0.0, -1.308], [0.0, 4.002, -1.308], [0.0, 8.004, -1.308], [-6.003, 4.002, 0.0], [2.001, 4.002, 0.0], [2.001, 8.004, 0.0], [-2.001, 4.002, 0.0], [-2.001, 8.004, 0.0], [-2.001, 10.005, 1.549], [-6.003, 6.003, 1.549], [2.001, 6.003, 1.549], [-2.001, 2.001, 1.549], [-2.001, 6.003, 1.549], [0.0, 10.005, 3.098], [-4.002, 6.003, 3.098], [-4.002, 10.005, 3.098], [0.0, 2.001, 3.098], [0.0, 6.003, 3.098], [-4.002, 4.002, 4.406], [-4.002, 8.004, 4.406], [0.0, 0.0, 4.406], [0.0, 4.002, 4.406], [0.0, 8.004, 4.406], [-6.001, 4.051, 5.701], [2.006, 3.948, 5.707], [2.01, 8.04, 5.724], [-2.003, 4.02, 5.704], [-2.018, 7.981, 5.732], [2.002, 5.976, 7.18], [-2.008, 10.041, 7.198], [-2.083, 5.972, 7.315], [-1.949, 2.055, 7.286], [-5.967, 5.991, 7.349], [0.007, 5.997, 8.72], [-4.015, 2.062, 8.736], [-4.014, 10.008, 8.721], [0.03, 2.067, 8.906], [-4.018, 5.906, 9.012], [0.006, 8.031, 9.915], [-3.88, 8.046, 10.115], [3.84, 7.985, 10.084], [0.145, 4.123, 10.175], [-4.251, 3.834, 10.326], [-5.803, 8.611, 11.371], [-1.818, 7.917, 11.336], [1.822, 8.241, 11.349], [-6.323, 3.48, 11.434], [-2.959, 3.46, 11.735], [-1.484, 4.273, 11.929], [-2.877, 2.096, 13.186], [-2.134, 9.421, 13.324], [-1.267, 6.423, 13.44], [-4.99, 7.969, 13.62], [1.971, 6.771, 13.373], [-7.023, 4.453, 13.597], [-4.028, 10.151, 13.688], [-0.053, 3.286, 13.714], [-3.081, 7.24, 13.727], [-0.87, 1.21, 13.691], [0.099, 8.035, 13.706], [-6.112, 6.216, 13.716], [0.821, 5.187, 13.768], [-4.818, 2.8, 13.755], [-2.944, 2.12, 15.579], [-1.062, 6.159, 15.622], [-2.041, 9.115, 15.576], [2.053, 7.149, 15.537], [-6.978, 4.145, 15.622], [-3.97, 5.1, 15.642], [-5.051, 8.154, 15.67], [0.009, 3.174, 15.727], [-4.868, 3.143, 15.832], [0.052, 8.13, 15.852], [-3.052, 7.061, 15.907], [-2.08, 4.166, 15.852], [-5.861, 6.064, 15.914], [-4.011, 10.138, 15.915], [-1.059, 1.105, 15.913], [0.953, 5.259, 15.949], [-2.002, 9.147, 17.734], [-1.009, 6.158, 17.753], [2.007, 7.148, 17.74], [-5.022, 8.152, 17.759], [-3.989, 5.129, 17.808], [-2.998, 2.13, 17.752], [-0.009, 3.149, 17.769], [-6.991, 4.129, 17.735], [0.004, 8.146, 19.225], [1.001, 5.15, 19.233], [-3.999, 10.148, 19.218], [-3.001, 7.154, 19.224], [-1.999, 4.14, 19.224], [-0.998, 1.132, 19.221], [-6.01, 6.142, 19.231], [-5.003, 3.13, 19.224], [-2.018, 9.147, 21.074], [-1.01, 6.128, 21.059], [2.019, 7.142, 21.042], [-4.98, 8.166, 21.054], [-3.982, 5.139, 21.042], [-2.987, 2.154, 21.051], [-0.02, 3.146, 21.073], [-7.012, 4.118, 21.056], [0.015, 8.139, 21.367], [1.013, 5.152, 21.376], [-4.013, 10.149, 21.378], [-3.006, 7.131, 21.374], [-2.011, 4.146, 21.374], [-1.003, 1.127, 21.371], [-5.991, 6.138, 21.367], [-4.995, 3.151, 21.369], [-2.008, 9.144, 23.288], [-1.005, 6.141, 23.281], [2.011, 7.144, 23.276], [-4.994, 8.149, 23.278], [-3.993, 5.141, 23.27], [-2.997, 2.144, 23.276], [-0.008, 3.142, 23.281], [-7.01, 4.134, 23.282], [0.027, 8.135, 23.582], [1.017, 5.159, 23.59], [-4.025, 10.152, 23.606], [-3.023, 7.124, 23.597], [-2.023, 4.149, 23.595], [-1.012, 1.12, 23.596], [-5.976, 6.136, 23.576], [-4.989, 3.165, 23.589], [-1.995, 9.142, 25.426], [-0.994, 6.154, 25.422], [1.999, 7.146, 25.432], [-5.001, 8.143, 25.426], [-4.01, 5.145, 25.424], [-3.003, 2.135, 25.42], [0.016, 3.141, 25.416], [-7.0, 4.144, 25.428], [0.004, 8.149, 26.942], [1.012, 5.165, 26.906], [-4.007, 10.143, 26.899], [-3.004, 7.142, 26.899], [-1.996, 4.146, 26.814], [-0.988, 1.141, 26.891], [-6.0, 6.144, 26.905], [-5.006, 3.122, 26.897]]}}], "notes_on_the_results": {"notes": ["in cells 1 and 2 the two interfaces together are rich in the semiconductor's anions, as the search could choose among a face's endings and add atoms; a real contact with fewer to draw on could have another barrier", "a negative interface energy may mean that the two crystals gain by reacting, or may come from where a free chemical potential was put in its range. The barrier is that of the arrangements found, and another search could give a different one", "the search could add or remove atoms at the chemical potentials given, as if from a reservoir, and the interface energy includes what that gained; had the two crystals been their only source, with pure elements left over or the alloy's proportions shifted, the same cells would give 2.18 J/m², or less if those elements reacted in turn", "along (001) this ordered alloy is a stack of pure planes, and the search tried only three of each face's four endings, so which parent compound's layer meets the contact, and a surplus of up to a plane, may come from that limit or from only a slight preference"]}, "run_times": ["structure search with the learned potential PET-MAD, 2 runs (211 to 229 atoms): 1,060 to 1,119 s each on 16 vCPUs (AMD EPYC).", "r²SCAN relaxation in our DFT code, 2 runs (211 to 229 atoms): 921 to 1,256 s each on 16 vCPUs (AMD EPYC).", "r²SCAN single point in our DFT code (229 atoms): 2,131 s on 60 vCPUs (Intel Xeon).", "r²SCAN single point in our DFT code (211 atoms): 253 s on 60 vCPUs (AMD EPYC)."]}